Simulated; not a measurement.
{"formula": "Nb5Pd4As4", "space_group": "I4/m", "property": "relaxed structure and formation energy", "method": {"name": "r²SCAN", "program": "dft", "known_error": "On compounds other than oxides and halides in our tests, it missed measured formation enthalpies by 0.06 eV per atom and volumes by 1.6% on average. Its competing phases and elements may have used any of our builds. Put on one zero, their energies agreed within 0.13 meV per atom in nine of ten, but about one magnetic run in fifty ended in another state."}, "notes": ["A learned potential took the relaxation's first steps, and DFT finished it. No distortion of lower symmetry was looked for, except any that an order of spins or orbitals brings, so the crystal may be unstable against one.", "The hull is built from a list of measured and predicted phases of these elements, in the same method. Most of those were relaxed by a learned potential and then loosely by DFT, which in a few left the potential's cell as it was.", "In our tests the cohesive energies of 22 transition metals missed by 0.4 eV per atom on average, and a compound carries its elements' errors in proportion.", "The states at the Fermi level are averaged over about 0.1 eV.", "A label such as Nb1 counts that element's sites, in the structure's order.", "The formation energy is relative to bcc Nb, fcc Pd (ferromagnetic in r²SCAN, unlike the real metal; the moments lower that metal by about 10 meV per Pd atom) and black As (not its usual form).", "Our list of phases has no other structure of this formula, so none was compared."], "values": {"formation_energy_eV_per_atom": -0.568, "energy_above_hull_meV_per_atom": 77, "cohesive_energy_eV_per_atom": 5.19, "band_gap_eV": 0.0, "states_at_fermi_level_per_eV_per_atom": 0.41, "unenhanced_sommerfeld_coefficient_mJ_per_K2_per_mol_of_atoms": 0.97, "density_g_per_cm3": 9.39, "volume_Å3_per_atom": 16.18, "magnetic_order": "none", "dimensions_of_bonding": 3, "is_polar": false, "nearest_neighbours_Å": {"Pd–As": 2.45, "Nb–As": 2.65}, "neighbours": {"Nb1": "4 As at 2.67 Å and 8 Nb at 3.01 Å", "Nb2": "5 As (2 at 2.65, 2 at 2.77 and 1 at 2.97 Å), 4 Pd (2 at 2.96, 1 at 3.02 and 1 at 3.10 Å) and 4 Nb (2 at 3.01 and 2 at 3.31 Å)", "Pd": "3 As (2 at 2.45 and 1 at 2.51 Å), 5 Pd (4 at 2.90 and 1 at 3.10 Å) and 4 Nb (2 at 2.96, 1 at 3.02 and 1 at 3.10 Å)", "As": "3 Pd (2 at 2.45 and 1 at 2.51 Å) and 6 Nb at 2.65 to 2.97 Å"}, "lowest_mixture_of_other_formulas": [{"formula": "NbAs", "space_group": "I4_1md", "share_of_atoms": 0.59, "formation_energy_eV_per_atom": -0.792, "structure_is_from": "the Materials Project"}, {"formula": "NbPd3", "space_group": "Pmmn", "share_of_atoms": 0.359, "formation_energy_eV_per_atom": -0.442, "structure_is_from": "the Materials Project"}, {"formula": "Pd3As", "space_group": "I-4", "share_of_atoms": 0.051, "formation_energy_eV_per_atom": -0.368, "structure_is_from": "the Materials Project"}], "energy_above_that_mixture_meV_per_atom": 77}, "measured": ["Measured at an unlisted temperature: a = 10.446 Å and c = 3.787 Å (Wang et al., Journal of Solid State Chemistry 172, 232, 2003; COD 1536211). The relaxed volume is 1.8% larger. In the measured cell, the relaxed fractional coordinates put every atom within 0.03 Å of its measured place.", "Measured: volume 15.89 Å³/atom (diffraction)."], "structure": {"cell": {"a": 10.549, "c": 3.78}, "sites": [["Nb", "2a", 0, 0, 0], ["Nb", "8h", 0.3119, 0.3819, 0], ["Pd", "8h", 0.1112, 0.5963, 0], ["As", "8h", 0.0659, 0.2444, 0]], "relaxed_in": "r²SCAN", "before_relaxation": {"source": "a measured one from the Crystallography Open Database", "space_group": "I4/m", "cell": {"a": 10.446, "c": 3.787}, "sites": [["Nb", "2a", 0, 0, 0], ["Nb", "8h", 0.3097, 0.3805, 0], ["Pd", "8h", 0.1103, 0.5945, 0], ["As", "8h", 0.0666, 0.2448, 0]]}}, "notes_on_the_results": {"notes": ["Through its 4 As, Nb1 shares edges with 8 Nb, and corners with 4 Nb (Nb–As–Nb 134°) and 12 Pd. Through its 5 As, Nb2 shares edges with 8 Nb and 4 Pd, and corners with 9 Nb (Nb–As–Nb 134 to 136°) and 7 Pd. Through its 3 As, Pd shares edges with 4 Nb, and corners with 10 Nb and 6 Pd (Pd–As–Pd 71 to 101°).", "The relaxed crystal is itself among the listed phases, one from the Materials Project, and the Materials Project or the COD lists a sample in its space group.", "No lower state came from starting with parallel or opposed spins."]}, "run_times": {"relaxation_and_ground_state": ["r²SCAN single point, 6 runs (13 atoms): from 10 s (160 k-points, light settings) to 21 s (160 k-points, spin-polarised, light settings) on 4 vCPUs (AMD EPYC), summing to 90 s.", "r²SCAN single point, 6 runs: from 13 s (13 atoms, 648 k-points) to 44 s (26 atoms, 96 k-points, spin-polarised, light settings) on 16 vCPUs (AMD EPYC), summing to 2.6 min.", "r²SCAN relaxation (13 atoms, 180 k-points, 6 steps): 16 s on 16 vCPUs (AMD EPYC).", "r²SCAN single point with band energies (13 atoms, 324 k-points, bands at 166 k-points): 18 s on 16 vCPUs (AMD EPYC).", "Together these used 57 vCPU-minutes."]}}